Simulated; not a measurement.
{"formula": "Ba8PtAu2In", "space_group": "P2/m", "property": "electric field gradients and quadrupole couplings", "method": {"name": "r²SCAN", "program": "dft", "known_error": "These runs use the DFT code's usual PAW data, as the ground state did."}, "notes": ["The gradients are for atoms at rest. Vzz is the tensor's principal value of largest size. A coupling is the size of eQVzz/h, for the isotope's tabulated quadrupole moment Q (Stone, IAEA, INDC(NDS)-0833, 2021). A site's number counts its element's sites in the structure's order.", "Spin–orbit coupling is left out, which can move the gradients at and beside Pt, Au and In. In our tests it moved some heavy elements' by next to nothing, and Bi's in Bi₂Se₃ by over half.", "At Ba1, Ba2, Ba3, Pt and In, a coarser mesh of k-points may change the gradient by up to a quarter, or by 0.04 × 10²¹ V/m² where it is small.", "We haven't compared a gradient at Pt with measurement, so the known error doesn't cover it.", "The gradients are those of the magnetic state, whose order, uneven filling of the orbitals or slight distortion can give a site a gradient or an asymmetry that the structure's symmetry forbids. Where it makes a site's atoms differ, the largest is given. An NQR line leaves out the hyperfine field of that order, which would split it."], "caution": "The crystal's structure or ground state is in some doubt; see the notes after the results.", "values": {"sites": {"Ba1": {"Vzz_1e21_V_per_m2": -7.16, "asymmetry": 0.6, "isotope": "137Ba", "quadrupole_coupling_size_MHz": 40.9, "highest_NQR_line_MHz": 21.6}, "Ba2": {"Vzz_1e21_V_per_m2": 9.37, "asymmetry": 0.63, "isotope": "137Ba", "quadrupole_coupling_size_MHz": 53.5, "highest_NQR_line_MHz": 28.4}, "Ba3": {"Vzz_1e21_V_per_m2": 6.73, "asymmetry": 0.57, "isotope": "137Ba", "quadrupole_coupling_size_MHz": 38.4, "highest_NQR_line_MHz": 20.2}, "Pt": {"Vzz_1e21_V_per_m2": -10.3, "asymmetry": 0.18}, "Au": {"Vzz_1e21_V_per_m2": 3.15, "asymmetry": 0.53, "Vzz_axis": "at 15° to its shortest bond (to Ba)", "isotope": "197Au", "quadrupole_coupling_size_MHz": 41.6, "highest_NQR_line_MHz": 21.8}, "In": {"Vzz_1e21_V_per_m2": 8.08, "asymmetry": 0.66, "isotope": "115In", "quadrupole_coupling_size_MHz": 151, "highest_NQR_line_MHz": 24.2}}}, "structure": {"cell": {"a": 7.681, "b": 9.891, "c": 7.909, "beta": 91.05}, "sites": [["Ba", "2m", 0.2676, 0, 0.6875], ["Ba", "2n", 0.2777, 0.5, 0.6602], ["Ba", "4o", 0.2208, 0.2248, 0.1778], ["Pt", "1a", 0, 0, 0], ["Au", "2l", 0.5, 0.2442, 0.5], ["In", "1b", 0, 0.5, 0]], "relaxed_in": "r²SCAN", "starting_structure": "a calculated one from the Alexandria database"}, "ground_state": {"method": "r²SCAN", "program": "dft", "energy_above_hull_meV_per_atom": 60, "magnetic_order": "ferromagnetic", "kind_of_order_is_decided_in_this_method": false}, "notes_on_the_results": {"notes": ["The gradient at Pt is what is left of large parts that cancel.", "The gradient at Au is less sure than the known error says. Those of linear gold(I) were 11 to 38% too small, and those of square-planar gold(III) up to 1.9 mm/s off, most of all where the measured one is near zero.", "The remaining notes are on the crystal's structure and ground state.", "The magnetic order is undecided, since no order with opposed spins was tried. DFT often gives a metal weak moments that the real one lacks, so this one's may not be real."]}, "run_times": {"this_property": ["r²SCAN single point with electric field gradients (12 atoms, 320 k-points, spin-polarised): 2.8 min on 16 vCPUs (Intel Xeon).", "r²SCAN single point with electric field gradients on a coarser k-mesh as a check (12 atoms, 150 k-points, spin-polarised): 5.1 min on 16 vCPUs (Intel Xeon).", "Together these used 2.1 vCPU-hours."]}}